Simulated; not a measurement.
{"formula": "Ca2As2O7", "space_group": "C2/m", "property": "band gap", "method": {"name": "HSE06, without phonons or spin–orbit coupling, but for the values that name the coupling", "program": "dft"}, "notes": ["Coordinates of k are in the reciprocal axes of the conventional cell.", "The remaining notes are on the crystal's structure and ground state.", "A real form can lie above another if it is made at high pressure or temperature. DFT can also misrank two forms, as r²SCAN puts rutile above anatase, and hcp Co above bcc."], "caution": "The crystal's structure or ground state is in some doubt; see the notes after the results.", "structure": {"cell": {"a": 7.064, "b": 9.321, "c": 4.909, "beta": 101.5}, "sites": [["Ca", "4g", 0, 0.3067, 0], ["As", "4i", 0.226, 0, 0.4092], ["O", "2c", 0, 0, 0.5], ["O", "4i", 0.381, 0, 0.7135], ["O", "8j", 0.234, 0.1494, 0.2236]], "relaxed_in": "r²SCAN", "starting_structure": "a calculated one from the Materials Project"}, "values": {"band_gap_eV": 5.71, "gap_type": "direct", "valence_top_at": "Γ", "conduction_bottom_at": "Γ", "least_direct_gap_eV": 5.71, "band_gap_with_spin_orbit_eV": 5.71}, "ground_state": {"method": "r²SCAN", "program": "dft", "energy_above_hull_meV_per_atom": 9, "band_gap_eV": 4.47, "magnetic_order": "none"}, "notes_on_the_results": {"notes": ["The valence bands are as high at the zone-boundary point k = (0, 0, 0.5), to within 0.01 eV.", "Spin–orbit coupling doesn't change the gap in r²SCAN on this structure, and so is taken not to change HSE06's.", "The remaining notes are on the crystal's structure and ground state.", "The crystal lies 9 meV per atom above another structure of this formula, one built by analogy with a form of Ca₂V₂O₇, in space group P-1."], "on_the_method": {"known_error": "In our tests on crystals other than halides to which it gave 4 to 6 eV, HSE06 missed 14 measured band gaps by 0.4 eV on average, nearly always too narrow, and 28 edges of absorption by as much, either way."}}, "run_times": {"this_property": ["HSE06 single point (11 atoms, 36 k-points): 11 s on 16 vCPUs (AMD EPYC).", "r²SCAN+SOC single point with band energies (11 atoms, 60 k-points, with a search for the band edges): 70 s on 16 vCPUs (Intel Xeon).", "Together these used 22 vCPU-minutes.", "Of these, the runs added for a study of the band edges with spin–orbit coupling used 19 vCPU-minutes."]}}